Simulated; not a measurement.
{"formula": "HfGeO4", "space_group": "I4_1/a", "property": "relaxed structure and ground state", "method": {"name": "PBEsol", "program": "dft", "in_general": "The crystal is relaxed with density functional theory in a plane-wave PAW code, using PBEsol, a GGA functional, with spin. DFT starts from a learned potential's guess (PET-MAD or PET-OMat) where that lies near the starting structure, and from the starting structure too where the guess goes far. A few collinear magnetic orders are tried wherever a moment survives, and the relaxation keeps the starting symmetry unless such an order lowers it. All this is at 0 K, for perfectly ordered crystals, without zero-point energy, spin–orbit coupling, a Hubbard U or long-range dispersion forces."}, "values": {"volume_Å3_per_atom": 10.29, "density_g_per_cm3": 8.48, "formation_energy_eV_per_atom": -2.665, "band_gap_eV": 4.21, "least_direct_gap_eV": 4.29, "magnetic_order": "none"}, "structure": {"origin_choice": 2, "cell": {"a": 4.853, "c": 10.482}, "sites": [["Hf", "4a", 0, 0.25, 0.125], ["Ge", "4b", 0, 0.25, 0.625], ["O", "16f", 0.1744, 0.0187, 0.2921]], "relaxed_in": "PBEsol", "starting_structure": "a measured one from the Crystallography Open Database", "before_relaxation": {"space_group": "I4_1/a", "origin_choice": 2, "cell": {"a": 4.862, "c": 10.497}, "sites": [["Hf", "4a", 0, 0.25, 0.125], ["Ge", "4b", 0, 0.25, 0.625], ["O", "16f", 0.1739, 0.0178, 0.2919]]}}, "measured": ["Measured at an unlisted temperature: a = 4.862 Å and c = 10.497 Å (Ennaciri et al., Journal of the Less Common Metals, 1986; COD 1001684). The relaxed volume is 0.5% smaller. In the measured cell, the relaxed fractional coordinates put every atom within 0.01 Å of its measured place."], "notes_on_the_results": {"notes": ["Relaxed HfGeO₄: space group I4_1/a, 12 atoms in the primitive cell, 10.29 Å³ per atom, 8.48 g/cm³", "Neighbours: Hf has 8 O (4 at 2.12 and 4 at 2.25 Å) [HfO₈ triangular dodecahedron]. Ge has 4 O at 1.78 Å [GeO₄ tetrahedron, angles 104 to 122°]. O has 1 Ge at 1.78 Å and 2 Hf at 2.12 and 2.25 Å. The shortest Hf–Ge distance is 3.43 Å, Hf–Hf 3.57 Å and Ge–Ge 3.57 Å.", "Formation energy: −2.665 eV per atom, from hcp Hf (space group P6_3/mmc), Ge (space group Fd-3m) and O₂ molecules.", "Magnetism: no moments survive from a start with parallel spins.", "Band gap (PBEsol): 4.21 eV, indirect, from Γ to a point near k = (0.58, 0.13, 0). The least direct gap is 4.29 eV, at Γ. Here k is in the reciprocal axes of the conventional cell."]}, "run_times": {"this_calculation": ["PBEsol single point, 2 runs (12 atoms): 6 s (75 k-points, spin-polarised) and 9 s (432 k-points) on 4 vCPUs (AMD EPYC).", "PBEsol relaxation (12 atoms, 75 k-points, 5 steps): 8 s on 4 vCPUs (AMD EPYC).", "PBEsol single point with band energies, 3 runs (12 atoms, 75 k-points): from 4 s (bands at 15 k-points) to 8 s (bands at 81 k-points) on 4 vCPUs (AMD EPYC), summing to 18 s.", "Together these used 2.7 vCPU-minutes."]}}